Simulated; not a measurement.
{"formula": "Fe4Rh3Pd", "space_group": "P4/mmm", "property": "Bader charges", "method": {"name": "r²SCAN, with Bader's analysis of the density", "program": "our DFT code", "known_error": "In our tests on over 100 crystals, our DFT code's and VASP's mean charges of an element differed by 0.01 e in the median, and by about 0.3 e at most, in perchlorates, where our DFT code's match a calculation with all the electrons."}, "notes": ["A Bader charge is not an oxidation state: in a salt it's usually smaller, and in an alloy it also counts how the atoms share the space.", "Our own script averages the atoms' charges, and gives any maximum of the density on a bond between two like atoms of a non-metal or metalloid to those atoms.", "Electrons between the atoms, as in an electride, count as an atom's unless the density has a maximum there.", "The remaining notes are on the crystal's structure and ground state.", "r²SCAN puts the magnetic metals Cr, Fe and Co too low in energy beside many of their compounds, so one that has been made can seem unstable, most of all where that element is among its competing phases.", "r²SCAN can give a metal moments that are too large, or that the real one lacks, and can choose the wrong order."], "caution": "The crystal's structure or ground state is in some doubt; see the notes after the results.", "structure": {"cell": {"a": 4.279, "c": 5.913}, "sites": [["Fe", "4i", 0, 0.5, 0.2479], ["Rh", "1a", 0, 0, 0], ["Rh", "1b", 0, 0, 0.5], ["Rh", "1c", 0.5, 0.5, 0], ["Pd", "1d", 0.5, 0.5, 0.5]], "relaxed_in": "r²SCAN", "starting_structure": "a calculated one from the Alexandria database"}, "values": {"mean_charges_e": {"Fe": 0.67, "Rh": -0.67, "Pd": -0.65}, "mean_basin_volumes_Å3": {"Fe": 10.5, "Rh": 16.7, "Pd": 16.3}}, "ground_state": {"method": "r²SCAN", "program": "our DFT code", "energy_above_hull_meV_per_atom": 45, "magnetic_order": "ferromagnetic"}, "notes_on_the_results": {"notes": ["The remaining notes are on the crystal's structure and ground state.", "The crystal's relaxation began in space group Pmma with 16 atoms in the primitive cell, and ended within 0.03 Å of the higher symmetry of space group P4/mmm.", "The ground state leaves out spin–orbit coupling, which is strong on Rh, and can change or remove the moments, and with them the order and any gap."]}, "run_times": {"this_property": ["Our DFT code, r²SCAN single point with Bader charges (16 atoms, 384 k-points, spin-polarised): 1.8 min on 16 vCPUs (Intel Xeon)."]}}